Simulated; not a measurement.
{"material": "amorphous Al₇₃La₂₇ oxynitride with 47% N", "nominal_atomic_percent": {"Al": 32.96, "La": 12.19, "N": 25.78, "O": 29.07}, "how_its_cells_were_made": "The learned potential PET-MAD-S 1.6 cooled 6 melts of about 103 atoms (starting temperature 3400 to 3900 K) at 74 to 87 K/ps, with its pressure corrected to DFT's, to 45% of their starting temperature, and then to 300 K in a few ps. VASP, in r²SCAN+rVV10 without spin, then relaxed each glass's atoms and volume at 0 K. Springs kept the hot anions from pairing. So fast a quench leaves more disorder than a real glass has, and the composition may really crystallise or unmix.", "cell": "Number 3 of 6. One cell's values scatter about the glass's.", "atoms_in_the_cell": {"Al": 34, "La": 13, "N": 27, "O": 30}, "structure": {"method": "A learned potential's quench, last relaxed in r²SCAN+rVV10 by our DFT code.", "cubic_cell_side_angstrom": 11.145, "positions_angstrom": {"Al": [[3.81, 5.06, 7.16], [1.48, 10.06, 0.3], [4.58, 0.75, 3.6], [8.45, 1.29, 10.94], [3.74, 7.51, 7.68], [9.97, 5.87, 0.93], [3.27, 8.78, 4.72], [1.25, 5.34, 2.28], [7.59, 10.92, 2.42], [10.07, 1.79, 9.04], [5.71, 1.2, 0.48], [9.53, 0.98, 4.3], [7.51, 7.78, 1.72], [6.87, 2.15, 2.63], [7.48, 3.66, 7.86], [10.07, 5.01, 9.04], [6.75, 0.48, 8.61], [0.46, 3.22, 10.96], [5.58, 3.56, 4.89], [0.16, 9.21, 5.28], [7.25, 4.93, 2.26], [0.49, 1.1, 6.56], [3.44, 1.93, 6.4], [6.61, 1.26, 5.87], [9.26, 7.24, 7.33], [6.17, 3.63, 11.06], [10.35, 0.94, 1.32], [10.35, 3.69, 2.68], [0.6, 6.27, 6.92], [1.62, 8.0, 2.47], [10.05, 3.3, 6.68], [3.14, 2.73, 1.47], [4.5, 10.54, 6.43], [1.28, 3.56, 8.06]], "La": [[9.7, 6.78, 3.99], [6.88, 6.34, 9.59], [3.42, 1.79, 9.63], [1.96, 4.16, 4.81], [6.35, 9.12, 4.63], [1.45, 0.24, 3.54], [1.84, 6.62, 10.19], [4.37, 5.88, 2.35], [8.98, 10.31, 6.93], [1.78, 10.01, 8.36], [9.28, 9.25, 10.64], [4.53, 9.21, 11.02], [6.56, 6.14, 5.96]], "N": [[3.13, 3.38, 7.54], [0.43, 10.42, 6.6], [0.68, 1.74, 8.28], [0.73, 4.43, 9.61], [7.25, 2.34, 0.72], [9.29, 3.38, 8.33], [8.14, 5.76, 7.66], [8.62, 0.43, 9.18], [6.27, 3.77, 3.23], [10.44, 1.88, 2.92], [5.84, 0.52, 2.21], [6.36, 10.69, 6.76], [1.51, 8.97, 4.05], [2.68, 4.2, 2.39], [4.6, 2.73, 0.32], [5.12, 6.31, 7.77], [2.39, 6.32, 7.29], [8.79, 11.1, 1.06], [9.98, 1.67, 5.93], [0.03, 4.99, 3.69], [0.33, 4.41, 6.63], [10.22, 1.98, 10.91], [7.67, 0.94, 4.07], [5.61, 0.23, 10.05], [10.7, 7.56, 5.97], [4.09, 10.44, 4.59], [4.93, 1.86, 5.19]], "O": [[8.07, 8.01, 5.82], [1.89, 2.33, 0.28], [0.55, 6.82, 1.37], [3.75, 6.77, 0.3], [1.88, 1.74, 5.51], [4.38, 4.78, 5.4], [6.93, 3.83, 6.05], [2.47, 9.03, 1.32], [9.21, 7.42, 1.49], [8.82, 8.58, 8.46], [6.83, 8.19, 0.16], [10.07, 10.33, 4.4], [9.3, 5.72, 10.49], [3.23, 1.41, 2.68], [3.65, 8.91, 6.58], [10.71, 6.56, 8.36], [2.3, 6.57, 3.16], [8.98, 4.79, 2.18], [2.7, 10.81, 10.46], [6.51, 3.99, 9.36], [4.6, 7.7, 4.22], [7.47, 9.21, 2.7], [7.05, 6.58, 2.98], [6.85, 1.93, 7.55], [3.55, 0.47, 7.42], [0.03, 4.36, 1.15], [3.37, 8.35, 9.19], [0.52, 9.12, 10.29], [0.5, 10.91, 1.42], [6.45, 5.19, 0.71]]}}, "density": {"method": "The volume that VASP's r²SCAN+rVV10 gave after the learned potential's quench.", "known_error": "It was 4% from the measured density (root mean square) in 45 oxide glasses and dense films.", "g_per_cm3": 4.3}, "thermal_conductivity": {"method": "Calculated by the harmonic theory of Allen and Feldman, in r²SCAN+rVV10 without spin, by our plane-wave PAW DFT code. That relaxed the cell's atoms again at its volume, to 0.003 eV/Å, and found its force constants by perturbation theory, at 500 eV and Γ. They were interpolated to 4×4×4 wavevectors, with the long-ranged forces of the Born charges. A mode's diffusivity sums its couplings to the others by the heat flux, and we gave that sum's delta function a Gaussian's standard deviation of 1.3 meV, which is four spacings of the lower half of the modes. The modes have Bose–Einstein statistics, and the structure is frozen at every temperature. Anharmonicity, the long free paths of sound waves, any electrons' heat and a film's interfaces are left out.", "known_error": "It usually reads low, and it failed its check on films. For about 55 bulk oxide glasses at room temperature, it gave a median 0.8 of the measured value, and 0.65 to 1.1 for eight in ten. About a quarter of those were measured as diffusivities, which we multiplied by our own heat capacities. For 19 oxide and nitride films the median was 0.8 too, but that range was 0.5 to 1.6, and it predicted the changes between one laboratory's films no better than assuming none. In–Zn and In–Ga–Zn oxides read 0.45 to 0.75, and no oxide of Hf or Zr could be checked. Other temperatures are nearly unchecked, and the cold values can be much lower still, as Si₃N₄'s was at 100 K.", "at_300_k_w_per_m_k": 0.898, "along_x_y_and_z_at_300_k_w_per_m_k": [0.866, 0.939, 0.889], "by_temperature_w_per_m_k": {"100 K": 0.378, "150 K": 0.569, "200 K": 0.715, "250 K": 0.821, "300 K": 0.898, "400 K": 0.996, "500 K": 1.05, "600 K": 1.08}}, "dielectric_response": {"method": "Perturbation theory in r²SCAN+rVV10 by our DFT code, on a shifted 2×2×2 mesh, with the ions' part from the harmonic modes at Γ. One soft mode can dominate that part in a cell.", "known_error": "These weren't themselves checked against measurements. In 356 oxide cells both constants were a median 2% above those of a method in VASP, whose static constant erred by about 25% against measured oxides. That one was 1.6 to 1.8 times too high for five of nine films with much La or Zr, and only 0.4 to 0.6 of the four highest measured constants, those of Nb₂O₅, SrTa₂O₆, LaLuO₃ and a bismuth borate.", "electronic_dielectric_constant": 4.2, "static_dielectric_constant": 16.1, "mean_born_charges_e": {"Al": 2.55, "La": 4.0, "N": -2.6, "O": -2.28}}, "run_times": ["r²SCAN+rVV10 relaxation, perturbation theory with a field and Allen–Feldman sums in our DFT code (104 atoms): 481 s on 16 vCPUs (AMD EPYC)."]}